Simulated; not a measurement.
{"formula": "Zr2CuAl3", "space_group": "Cm", "property": "relaxed structure and formation energy", "method": {"name": "r²SCAN", "program": "dft", "known_error": "On alloys and other crystals with few anions or none in our tests, it missed measured formation enthalpies by 0.05 eV per atom and volumes by 1.5% on average. Its competing phases and elements may have used any of our builds. Put on one zero, their energies agreed within 0.13 meV per atom in nine of ten, but about one magnetic run in fifty ended in another state."}, "notes": ["A learned potential took the relaxation's first steps, and DFT finished it. No distortion of lower symmetry was looked for, except any that an order of spins or orbitals brings, so the crystal may be unstable against one.", "The hull is built from a list of measured and predicted phases of these elements, in the same method. Most of those were relaxed by a learned potential and then loosely by DFT, which in a few left the potential's cell as it was.", "In our tests the cohesive energies of 22 transition metals missed by 0.4 eV per atom on average, and a compound carries its elements' errors in proportion.", "The states at the Fermi level are averaged over about 0.1 eV.", "A label such as Zr1 counts that element's sites, in the structure's order.", "The formation energy is relative to ω-Zr (lower in r²SCAN than its usual form), fcc Cu and fcc Al."], "values": {"formation_energy_eV_per_atom": -0.519, "energy_above_hull_meV_per_atom": 50, "cohesive_energy_eV_per_atom": 4.86, "band_gap_eV": 0.0, "states_at_fermi_level_per_eV_per_atom": 0.37, "unenhanced_sommerfeld_coefficient_mJ_per_K2_per_mol_of_atoms": 0.86, "density_g_per_cm3": 5.21, "volume_Å3_per_atom": 17.37, "magnetic_order": "none", "dimensions_of_bonding": 3, "is_polar": true, "nearest_neighbours_Å": {"Cu–Al": 2.43, "Al–Al": 2.56, "Zr–Al": 2.9}, "neighbours": {"Zr1": "9 Al at 2.90 to 3.09 Å, 3 Cu (1 at 3.01 and 2 at 3.09 Å) and 2 Zr at 3.26 and 3.32 Å", "Zr2": "9 Al at 2.90 to 3.26 Å, 3 Cu (2 at 2.92 and 1 at 2.96 Å) and 2 Zr at 3.26 and 3.32 Å", "Cu": "4 Al (2 at 2.43, 1 at 2.44 and 1 at 2.67 Å) and 6 Zr at 2.92 to 3.09 Å", "Al1": "3 Al (2 at 2.56 and 1 at 2.60 Å), 1 Cu at 2.67 Å and 6 Zr at 2.94 to 3.09 Å", "Al2": "1 Cu at 2.44 Å, 3 Al (2 at 2.56 and 1 at 2.91 Å) and 6 Zr (2 at 2.90, 3 at 2.95 and 1 at 3.26 Å)", "Al3": "2 Cu at 2.43 Å, 2 Al at 2.60 and 2.91 Å and 6 Zr at 2.90 to 3.03 Å"}, "lowest_mixture_of_other_formulas": [{"formula": "ZrAl2", "space_group": "P6_3/mmc", "share_of_atoms": 0.5, "formation_energy_eV_per_atom": -0.607, "structure_is_from": "the Materials Project"}, {"formula": "ZrCuAl", "space_group": "P-62m", "share_of_atoms": 0.5, "formation_energy_eV_per_atom": -0.475, "structure_is_from": "Alexandria"}], "energy_above_that_mixture_meV_per_atom": 22}, "structure": {"cell": {"a": 9.921, "b": 4.257, "c": 6.51, "beta": 130.72}, "sites": [["Zr", "2a", 0, 0, 0], ["Zr", "2a", 0.0655, 0, 0.5602], ["Cu", "2a", 0.3626, 0, 0.5574], ["Al", "2a", 0.3678, 0, 0.1527], ["Al", "2a", 0.6805, 0, 0.9461], ["Al", "2a", 0.7078, 0, 0.4193]], "relaxed_in": "r²SCAN", "before_relaxation": {"source": "a guess, made by putting other elements into another crystal's structure, and relaxing or resizing it with learned potentials", "space_group": "Cm", "cell": {"a": 9.951, "b": 4.178, "c": 6.579, "beta": 130.84}, "sites": [["Zr", "2a", 0, 0, 0], ["Zr", "2a", 0.103, 0, 0.6001], ["Cu", "2a", 0.382, 0, 0.5735], ["Al", "2a", 0.387, 0, 0.1904], ["Al", "2a", 0.6993, 0, 0.9826], ["Al", "2a", 0.7235, 0, 0.4205]]}}, "notes_on_the_results": {"notes": ["The crystal lies 50 meV per atom above another structure of this formula, one built by analogy with a form of Hf₂CuAl₃, in space group R-3m. That structure has a formation energy of −0.569 eV per atom and 16.9 Å³ per atom, and is listed with 6 atoms in its primitive cell. On its own mesh of k-points, that structure's gap is zero in r²SCAN.", "No lower state came from starting with parallel or opposed spins."]}, "run_times": {"relaxation_and_ground_state": ["The learned potential PET-MAD, first guess at the structure, which DFT may not use (6 atoms): 11 s on 4 vCPUs (Intel Xeon).", "r²SCAN single point, 8 runs (6 atoms): from 8 s (288 k-points, light settings) to 24 s (900 k-points) on 4 vCPUs (Intel Xeon), summing to 2.2 min.", "r²SCAN single point, 4 runs (12 atoms, spin-polarised, light settings): from 8 s to 24 s (both of those: 144 k-points) on 16 vCPUs, summing to 58 s.", "r²SCAN relaxation (6 atoms, 360 k-points, 7 steps): 11 s on 16 vCPUs (Intel Xeon).", "r²SCAN single point with band energies (6 atoms, 450 k-points, bands at 596 k-points): 6 s on 16 vCPUs (AMD EPYC).", "Together these used 29 vCPU-minutes."]}}